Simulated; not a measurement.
{"formula": "Na2MgHf2S6", "space_group": "C2/m", "property": "relaxed structure and formation energy", "method": {"name": "r²SCAN", "program": "dft", "known_error": "On compounds other than oxides and halides in our tests, it missed measured formation enthalpies by 0.06 eV per atom and volumes by 1.6% on average. Its competing phases and elements may have used any of our builds. Put on one zero, their energies agreed within 0.13 meV per atom in nine of ten, but about one magnetic run in fifty ended in another state."}, "notes": ["A learned potential took the relaxation's first steps, and DFT finished it. No distortion of lower symmetry was looked for, except any that an order of spins or orbitals brings, so the crystal may be unstable against one.", "The values with spin–orbit coupling rest on a further run, with no atom moved. All the others leave it out.", "The hull is built from a list of measured and predicted phases of these elements, in the same method. Most of those were relaxed by a learned potential and then loosely by DFT, which in a few left the potential's cell as it was.", "In our tests the cohesive energies of 22 transition metals missed by 0.4 eV per atom on average, and a compound carries its elements' errors in proportion.", "A label such as S1 counts that element's sites, in the structure's order.", "The formation energy is relative to bcc Na, hcp Mg, hcp Hf and orthorhombic S₈.", "Our list of phases has no other structure of this formula, so none was compared.", "The gap in r²SCAN is typically 20 to 30% too narrow, by our tests."], "values": {"formation_energy_eV_per_atom": -1.749, "energy_above_hull_meV_per_atom": 0, "cohesive_energy_eV_per_atom": 4.87, "band_gap_eV": 2.12, "gap_is_direct": false, "least_direct_gap_eV": 2.5, "density_g_per_cm3": 4.31, "volume_Å3_per_atom": 21.69, "magnetic_order": "none", "formation_energy_with_spin_orbit_eV_per_atom": -1.747, "band_gap_with_spin_orbit_eV": 2.07, "least_direct_gap_with_spin_orbit_eV": 2.49, "dimensions_of_bonding": 3, "is_polar": false, "nearest_neighbours_Å": {"Hf–S": 2.55, "Mg–S": 2.59, "Na–S": 2.85}, "neighbours": {"Na": "6 S (2 at 2.85, 2 at 2.87 and 2 at 2.88 Å) [NaS₆ octahedron, angles 79 to 101°]", "Mg": "6 S (2 at 2.59 and 4 at 2.63 Å) [MgS₆ octahedron, angles 86 to 94°]", "Hf": "6 S at 2.55 Å [HfS₆ octahedron]", "S1": "2 Hf at 2.55 Å, 1 Mg at 2.59 Å and 2 Na at 2.88 Å", "S2": "2 Hf at 2.55 Å, 1 Mg at 2.63 Å and 2 Na at 2.85 and 2.87 Å"}, "shortest_distances_of_other_pairs_Å": {"Na–Na": 3.66, "Mg–Hf": 3.7, "Hf–Hf": 3.7, "Na–Mg": 3.95, "Na–Hf": 3.98}, "lowest_mixture_of_other_formulas": [{"formula": "Na2HfS3", "space_group": "C2/m", "share_of_atoms": 0.545, "formation_energy_eV_per_atom": -1.72, "structure_is_by_analogy": true}, {"formula": "HfS2", "space_group": "P-3m1", "share_of_atoms": 0.273, "formation_energy_eV_per_atom": -1.804, "structure_is_from": "the Materials Project"}, {"formula": "MgS", "space_group": "Fm-3m", "share_of_atoms": 0.182, "formation_energy_eV_per_atom": -1.677, "structure_is_from": "the Materials Project"}], "energy_above_that_mixture_meV_per_atom": -13}, "structure": {"cell": {"a": 6.391, "b": 11.158, "c": 7.011, "beta": 107.39}, "sites": [["Na", "4g", 0, 0.1639, 0], ["Mg", "2c", 0, 0, 0.5], ["Hf", "4h", 0, 0.3337, 0.5], ["S", "4i", 0.2696, 0, 0.2874], ["S", "8j", 0.2405, 0.1719, 0.7142]], "relaxed_in": "r²SCAN", "before_relaxation": {"source": "a calculated one from the Alexandria database", "space_group": "C2/m", "cell": {"a": 6.398, "b": 11.189, "c": 7.105, "beta": 107.23}, "sites": [["Na", "4g", 0, 0.164, 0], ["Mg", "2c", 0, 0, 0.5], ["Hf", "4h", 0, 0.3336, 0.5], ["S", "4i", 0.2703, 0, 0.2893], ["S", "8j", 0.2404, 0.1722, 0.7124]]}}, "notes_on_the_results": {"notes": ["Through its 6 S, Na shares edges with 3 Na, 2 Mg and 4 Hf, and corners with 2 Mg and 4 Hf. Through its 6 S, Mg shares edges with 4 Na and 6 Hf, and corners with 4 Na. Through its 6 S, Hf shares edges with 4 Na, 3 Mg and 3 Hf, and corners with 4 Na.", "The relaxed crystal is itself among the listed phases, one from Alexandria.", "No moments survive from a start with parallel spins.", "The band gap is indirect, from Γ to the zone-boundary point k = (0, 1, 0). The least direct gap lies at the zone-boundary point k = (0, 1, 0). Here k is in the reciprocal axes of the conventional cell."]}, "run_times": {"relaxation_and_ground_state": ["The learned potential PET-MAD, first guess at the structure, which DFT may not use (11 atoms): 11 s on 4 vCPUs (Intel Xeon).", "r²SCAN single point, 3 runs (11 atoms): from 4 s (3×3×3 k-mesh) to 27 s (180 k-points) on 4 vCPUs, summing to 40 s.", "r²SCAN relaxation (11 atoms, 36 k-points, 4 steps): 16 s on 4 vCPUs (Intel Xeon).", "r²SCAN single point with band energies, 2 runs (11 atoms, 36 k-points): 8 s (bands at 20 k-points) and 26 s (bands at 75 k-points) on 4 vCPUs.", "r²SCAN+SOC single point with band energies (11 atoms, 3×3×3 k-mesh, bands at 10 k-points): 8 s on 16 vCPUs (AMD EPYC).", "Together these used 8.9 vCPU-minutes."]}}